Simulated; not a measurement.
{"formula": "LiLa4AuO8", "space_group": "Cmmm", "property": "band gap", "method": {"name": "HSE06, without phonons or spin–orbit coupling, but for the values that name the coupling", "program": "dft", "known_error": "In our one test on a compound with trivalent Cu, Ag or Au, the mixed-valent AgO, HSE06's gap was a few tenths of an eV narrower than the measured one, though it often overstates other metals' gaps between d levels."}, "notes": ["If this gap lies between the filled and the empty d levels of Au, excitations within that shell can absorb light far below it.", "The change that spin–orbit coupling makes to the gap is from HSE06 made self-consistent with it.", "Coordinates of k are in the reciprocal axes of the conventional cell."], "structure": {"cell": {"a": 5.753, "b": 12.485, "c": 5.753}, "sites": [["Li", "2a", 0, 0, 0], ["La", "4i", 0, 0.351, 0], ["La", "4j", 0, 0.1496, 0.5], ["Au", "2c", 0.5, 0, 0.5], ["O", "8m", 0.25, 0.25, 0.2493], ["O", "8o", 0.2525, 0, 0.2526]], "relaxed_in": "r²SCAN", "starting_structure": "a measured one from the Crystallography Open Database"}, "values": {"band_gap_eV": 3.37, "gap_type": "direct", "valence_top_at": "zone-boundary point k = (0.5, 0.5, 0.5)", "conduction_bottom_at": "zone-boundary point k = (0.5, 0.5, 0.5)", "least_direct_gap_eV": 3.37, "band_gap_with_spin_orbit_eV": 3.4, "least_direct_gap_with_spin_orbit_eV": 3.4}, "ground_state": {"method": "r²SCAN", "program": "dft", "energy_above_hull_meV_per_atom": 0, "band_gap_eV": 2.11, "band_gap_with_spin_orbit_eV": 2.14, "magnetic_order": "none"}, "notes_on_the_results": {"notes": ["In hindsight, the test on AgO probably shows no error of HSE06's."]}, "run_times": {"this_property": ["HSE06 single point (14 atoms, 48 k-points): 19 s on 16 vCPUs (AMD EPYC).", "HSE06 single point with band energies (14 atoms, 3×3×3 k-mesh, bands at 1 k-point): 12 s on 16 vCPUs (AMD EPYC).", "HSE06+SOC single point with band energies (14 atoms, 3×3×3 k-mesh, bands at 1 k-point): 90 s on 16 vCPUs (AMD EPYC).", "Together these used 32 vCPU-minutes."]}}